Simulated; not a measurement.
{"series": "Competing phases: rutile TiO₂ with n times 1 In for Ti and 1 Cl for O, in the lowest arrangement found, stress-free", "what_changes": "the share", "about": "These values are gathered from the members' own records, and the series may have further members that aren't given here. A pair of members is compared in the methods that have both. The methods disagree on it if two put it in opposite orders, each by more than any stated margin, and it's otherwise too close to tell if one is within that margin. Signs are counted likewise. A percentage is null where the mean size is within the margin. Agreement between methods doesn't show that they're right.", "quantities": [{"quantity": "the anatase phase's energy over the rutile one's, in meV per formula unit", "methods_and_checks": [{"for": ["n = 0"], "about": "DFT in VASP at 0 K, in small ordered cells, from structures that the learned potential PET-MAD proposed. Each functional has its own relaxations, but for HSE06, which is on the r²SCAN+rVV10 structures. Of the checks against measurements that bear on such cells, r²SCAN+rVV10 passed none and missed 1, as the members' records say. Every method here puts undoped anatase, brookite and α-PbO₂-type TiO₂ below rutile, though all three are measured to lie above it."}, {"for": ["n = 1 in 16 formula units, Ti₁₅InO₃₁Cl", "n = 1 in 8 formula units, Ti₇InO₁₅Cl", "n = 2 in 8 formula units, Ti₆In₂O₁₄Cl₂"], "about": "DFT in VASP at 0 K, in small ordered cells, from structures that the learned potential PET-MAD proposed. Each functional has its own relaxations, but for HSE06, which is on the r²SCAN+rVV10 structures. Of the checks against measurements that bear on such cells, r²SCAN+rVV10 passed none and missed 1, as the members' records say. A doped cell is one arrangement in one shape of cell, either of which can decide the sign of a change. Every method here puts undoped anatase, brookite and α-PbO₂-type TiO₂ below rutile, though all three are measured to lie above it."}], "members": [{"member": "n = 0", "r²SCAN+rVV10": -4.3, "PBEsol": -62.8, "LDA": -34.6, "HSE06": -91.3}, {"member": "n = 1 in 16 formula units, Ti₁₅InO₃₁Cl", "r²SCAN+rVV10": 42.3, "PBEsol": -14.2, "LDA": 10.2, "HSE06": -38.0}, {"member": "n = 1 in 8 formula units, Ti₇InO₁₅Cl", "note": "The anatase cell ends in another form in PBEsol than in r²SCAN+rVV10 and the LDA, so their values are for different structures, in which some distances differ by about 1.0 Å or more, even at one volume. The functionals end in different forms of the anatase cell, whose framework's bonds number 48 in r²SCAN+rVV10, 41 in PBEsol and 48 in the LDA. HSE06's energy for the anatase cell isn't for the form that r²SCAN+rVV10 kept, but for another of that functional's relaxed forms, which HSE06 puts 25 meV per formula unit lower.", "r²SCAN+rVV10": 102.0, "PBEsol": 40.2, "LDA": 64.2, "HSE06": 11.5}, {"member": "n = 2 in 8 formula units, Ti₆In₂O₁₄Cl₂", "note": "As the cell repeats, its added In atoms form endless sheets of sites under 4.7 Å apart. From some starts the learned potential relaxed the anatase cell into another structure, which it put about 20 meV per formula unit lower, so that cell is probably only metastable.", "r²SCAN+rVV10": 64.5, "PBEsol": -2.1, "LDA": 71.6, "HSE06": -64.9}], "agreement": {"margin": 1.5, "all methods": {"on_each_member's_sign": {"agree": 2, "disagree": 2}, "on_each_pair's_order": {"agree": 4, "disagree": 2}}, "PBEsol against r²SCAN+rVV10": {"on_each_member's_sign": {"agree": 2, "disagree": 2}, "on_each_pair's_order": {"agree": 6, "disagree": 0}, "mean_difference": -60.8, "mean_absolute_difference_as_percent_of_the_mean_size": 114.2, "mean_absolute_difference_in_changes_between_members_as_percent_of_their_mean_size": 9.9}, "LDA against r²SCAN+rVV10": {"on_each_member's_sign": {"agree": 4, "disagree": 0}, "on_each_pair's_order": {"agree": 5, "disagree": 1}, "mean_difference": -23.3, "mean_absolute_difference_as_percent_of_the_mean_size": 50.4, "mean_absolute_difference_in_changes_between_members_as_percent_of_their_mean_size": 40.0}, "HSE06 against r²SCAN+rVV10": {"on_each_member's_sign": {"agree": 2, "disagree": 2}, "on_each_pair's_order": {"agree": 5, "disagree": 1}, "mean_difference": -96.8, "mean_absolute_difference_as_percent_of_the_mean_size": 181.7, "mean_absolute_difference_in_changes_between_members_as_percent_of_their_mean_size": 44.2}}}, {"quantity": "the α-PbO₂-type phase's energy over the rutile one's, in meV per formula unit", "methods_and_checks": [{"for": ["n = 0"], "about": "DFT in VASP at 0 K, in small ordered cells, from structures that the learned potential PET-MAD proposed. Each functional has its own relaxations, but for HSE06, which is on the r²SCAN+rVV10 structures. Of the checks against measurements that bear on such cells, r²SCAN+rVV10 passed none and missed 1, as the members' records say. Every method here puts undoped anatase, brookite and α-PbO₂-type TiO₂ below rutile, though all three are measured to lie above it."}, {"for": ["n = 1 in 16 formula units, Ti₁₅InO₃₁Cl", "n = 1 in 8 formula units, Ti₇InO₁₅Cl", "n = 2 in 8 formula units, Ti₆In₂O₁₄Cl₂"], "about": "DFT in VASP at 0 K, in small ordered cells, from structures that the learned potential PET-MAD proposed. Each functional has its own relaxations, but for HSE06, which is on the r²SCAN+rVV10 structures. Of the checks against measurements that bear on such cells, r²SCAN+rVV10 passed none and missed 1, as the members' records say. A doped cell is one arrangement in one shape of cell, either of which can decide the sign of a change. Every method here puts undoped anatase, brookite and α-PbO₂-type TiO₂ below rutile, though all three are measured to lie above it."}], "members": [{"member": "n = 0", "r²SCAN+rVV10": -26.6, "PBEsol": -22.4, "LDA": -28.5, "HSE06": -6.2}, {"member": "n = 1 in 16 formula units, Ti₁₅InO₃₁Cl", "r²SCAN+rVV10": -7.4, "PBEsol": -3.1, "LDA": -11.7, "HSE06": 13.7}, {"member": "n = 1 in 8 formula units, Ti₇InO₁₅Cl", "r²SCAN+rVV10": 25.1, "PBEsol": 25.8, "LDA": 15.1, "HSE06": 52.5}, {"member": "n = 2 in 8 formula units, Ti₆In₂O₁₄Cl₂", "note": "As the cell repeats, its added In atoms form endless sheets of sites under 4.7 Å apart. The α-PbO₂-type cell ends in a different form in each functional, so their values are for different structures, in which some distances differ by about 1.4 Å or more, even at one volume. The α-PbO₂-type cell is partly rebuilt, since in r²SCAN+rVV10 and the LDA its framework has 2 bonds that the ideal phase lacks. The α-PbO₂-type cell is partly rebuilt, since in PBEsol its framework has 4 bonds that the ideal phase lacks. HSE06's energy for the α-PbO₂-type cell isn't for the form that r²SCAN+rVV10 kept, but for another of that functional's relaxed forms, which HSE06 puts 11 meV per formula unit lower. ", "r²SCAN+rVV10": 18.7, "PBEsol": 12.3, "LDA": 20.0, "HSE06": 9.6}], "agreement": {"margin": 1.5, "all methods": {"on_each_member's_sign": {"agree": 3, "disagree": 1}, "on_each_pair's_order": {"agree": 4, "disagree": 2}}, "PBEsol against r²SCAN+rVV10": {"on_each_member's_sign": {"agree": 4, "disagree": 0}, "on_each_pair's_order": {"agree": 6, "disagree": 0}, "mean_difference": 0.7, "mean_absolute_difference_as_percent_of_the_mean_size": 20.1, "mean_absolute_difference_in_changes_between_members_as_percent_of_their_mean_size": 19.6}, "LDA against r²SCAN+rVV10": {"on_each_member's_sign": {"agree": 4, "disagree": 0}, "on_each_pair's_order": {"agree": 5, "disagree": 1}, "mean_difference": -3.72, "mean_absolute_difference_as_percent_of_the_mean_size": 22.5, "mean_absolute_difference_in_changes_between_members_as_percent_of_their_mean_size": 20.0}, "HSE06 against r²SCAN+rVV10": {"on_each_member's_sign": {"agree": 3, "disagree": 1}, "on_each_pair's_order": {"agree": 5, "disagree": 1}, "mean_difference": 15.0, "mean_absolute_difference_as_percent_of_the_mean_size": 100.3, "mean_absolute_difference_in_changes_between_members_as_percent_of_their_mean_size": 60.8}}}]}